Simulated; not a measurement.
{"formula": "FeSi4P4", "space_group": "P1", "property": "point defect", "of": {"defect": "interstitial H"}, "method": {"name": "DD-RSH-CAM supercell at one k-point, with the atoms held where r²SCAN left them after a search in PBEsol, and corrected for its size", "program": "VASP 6.6.1, with our DFT code for the band gap and the permittivities, and pydefect 0.10.1 for the correction", "known_error": "Hydrogen's levels were 0.13 eV from measured ones on average in eight semiconductors."}, "notes": ["Charges from +1 to −1 were calculated, in a supercell of 63 atoms whose images lie 9.5 Å apart. There, at one mean-value k-point, away from Γ, VASP relaxed 14 defect structures with PBEsol, and then, with r²SCAN, the best at each charge that the defect held. A relaxation stops, often at its first step in the second functional, once it is predicted to gain under 4 meV more in the first or 8 meV in the second, and that gain is counted. One that runs out of steps may have up to 50 meV left. The size correction (after Kumagai and Oba) uses a static permittivity of 16.7 to 20.0 by axis.", "VASP then ran DD-RSH-CAM on three of the defect's structures and on the perfect cell, with the atoms held. Those are the states that were stable in r²SCAN or might become so, and the hybrid hasn't tested any other charge. The valence-band top is the perfect cell's highest level, moved by r²SCAN's step from its k-point to the true top, and the gap of 1.5 eV is DD-RSH-CAM's by our DFT code. DD-RSH-CAM's share of exact exchange falls from 100% at short range to 7% at long range, which is the inverse of the crystal's electronic permittivity, and is half way between at 0.4 Å. Where a band edge is made of d levels whose shell isn't full, DD-RSH-CAM's gap can be far too wide: by 1 to 3 eV in the monoxides from MnO to NiO (Liu et al., 2020, J. Phys.: Condens. Matter 32, 015502). In our tests it is 0.7 eV too wide in TiO₂, whose shell is empty, and in LiCoO₂, whose cobalt has no moment, it is 6.5 eV where HSE06 gives 4.2.", "Only its likeliest places were calculated, so a lower one may have been missed. Only the nearest neighbours are listed, so longer bonds may be left out.", "The remaining notes are on the crystal's structure and ground state.", "The gap in r²SCAN is typically 20 to 30% too narrow, by our tests."], "caution": "Some of these results are doubtful; see the notes after them.", "values": {"host_band_gap_eV": 1.45}, "structure": {"cell": {"a": 4.873, "b": 5.545, "c": 6.06, "alpha": 85.34, "beta": 68.37, "gamma": 70.39}, "sites": [["Fe", "1a", 0, 0, 0], ["Si", "1a", 0.2385, 0.3382, 0.431], ["Si", "1a", 0.3458, 0.5999, 0.8853], ["Si", "1a", 0.681, 0.7771, 0.2165], ["Si", "1a", 0.8473, 0.9715, 0.6973], ["P", "1a", 0.1568, 0.0112, 0.3092], ["P", "1a", 0.3296, 0.2194, 0.7686], ["P", "1a", 0.6341, 0.3998, 0.1177], ["P", "1a", 0.7637, 0.6423, 0.5646]], "relaxed_in": "r²SCAN", "starting_structure": "a calculated one from the Materials Project"}, "ground_state": {"method": "r²SCAN", "program": "our DFT code", "energy_above_hull_meV_per_atom": 0, "magnetic_order": "none"}, "notes_on_the_results": {"notes": ["As the Fermi level rises through the gap, the defect's charge goes from +1 to 0, then −1. (+1/0) lies 1.26 eV above the valence-band top and 0.19 eV below the conduction-band bottom. (0/−1) lies 1.44 eV above the valence-band top and 0.02 eV below the conduction-band bottom.", "Counting from the valence-band top, the study from r²SCAN's energies, in HSE06's gap of 1.9 eV, has (+1/−1) at 1.57 eV. That puts (+1/−1) 0.30 eV below HSE06's conduction-band bottom.", "At a charge of +1, it has 1 Fe at 1.49 Å and 1 Si at 1.81 Å. At a charge of 0, with one unpaired electron and 75% of the atoms' spin on one Fe, it has 3 Si at 1.70 to 2.05 Å. At a charge of −1, it has 3 Si at 1.63 to 1.96 Å.", "At a charge of 0, DD-RSH-CAM leaves a force of 0.9 eV/Å, net of any in the perfect cell, on an atom, so that state might gain up to some tenths of an eV by relaxing.", "The charge 0 is stable by only 0.09 eV, which is within this method's error, so it may not be stable at all. The level (0/−1) lies so near the conduction-band bottom that the charge −1 may not be stable."]}, "run_times": {"this_property": ["Our DFT code, r²SCAN DFPT permittivity and Born charges with their ground state (9 atoms, 120 k-points, further k-points of its own for the field's response): 43 s on 16 vCPUs (AMD EPYC).", "Our DFT code, RPA@r²SCAN dielectric matrix at one q-point with its ground state (9 atoms, 4 k-points, 1,285 empty bands, 150 eV screening cutoff): 20 s on 16 vCPUs (Intel Xeon).", "Our DFT code, DD-RSH-CAM single point (9 atoms, 120 k-points): 3.0 min on 16 vCPUs (Intel Xeon).", "Our DFT code, DD-RSH-CAM's screened stand-in single point with band energies (9 atoms, 120 k-points, bands at 8 k-points): 2.8 min on 16 vCPUs (Intel Xeon).", "Our DFT code, r²SCAN single point (9 atoms, 75 k-points): 10 s on 4 vCPUs (Intel Xeon 6975P-C).", "Our DFT code, HSE06 single point with band energies (9 atoms, 120 k-points, bands at 8 k-points): 3.6 min on 16 vCPUs (AMD EPYC).", "Our DFT code, r²SCAN single point with band energies (9 atoms, 150 k-points, bands at 4 k-points): 14 s on 4 vCPUs (Intel Xeon 6975P-C).", "Our DFT code, r²SCAN DFPT Γ-point phonons, permittivity and Born charges with their ground state (9 atoms, 120 k-points, further k-points of its own for the field's response): 60 s on 16 vCPUs (AMD EPYC).", "pydefect, finite-size charge corrections, 16 runs: 1 to 2 s each on 4 vCPUs (AMD EPYC), summing to 19 s.", "Its runs, timed or not, include those on the perfect crystal, and the semilocal search for the defect's structures."]}}